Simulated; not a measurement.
{"formula": "Li2NH", "space_group": "Pnma", "property": "electric field gradients and quadrupole couplings", "method": {"name": "r²SCAN", "program": "dft", "known_error": "In our tests on 74 crystals, 83 quadrupole couplings of various elements lay typically 10% from the measured ones, and within 25% four times in five, though small ones can be far off."}, "notes": ["The gradients are for atoms at rest. Vzz is the tensor's principal value of largest size. A coupling is the size of eQVzz/h, for the isotope's tabulated quadrupole moment Q (Stone, IAEA, INDC(NDS)-0833, 2021). A site's number counts its element's sites in the structure's order.", "Our tests had no ²H, and no ¹⁴N in a molecule. Where water or a CH₃, NH₃ or NH₄ group turns, a measured coupling is an average, and can be far smaller.", "The remaining notes are on the crystal's structure and ground state.", "The gap in r²SCAN is typically 20 to 30% too narrow, by our tests."], "caution": "The crystal's structure or ground state is in some doubt; see the notes after the results.", "structure": {"cell": {"a": 5.914, "b": 3.477, "c": 6.209}, "sites": [["Li", "4c", 0.12, 0.25, 0.0752], ["Li", "4c", 0.1599, 0.25, 0.7134], ["N", "4c", 0.2899, 0.25, 0.3967], ["H", "4c", 0.1158, 0.25, 0.396]], "relaxed_in": "r²SCAN", "starting_structure": "a calculated one from the Alexandria database"}, "values": {"sites": {"Li1": {"Vzz_1e21_V_per_m2": 0.115, "asymmetry": 0.02, "isotope": "7Li", "quadrupole_coupling_size_MHz": 0.112, "highest_NQR_line_MHz": 0.056}, "Li2": {"Vzz_1e21_V_per_m2": 0.41, "asymmetry": 0.24, "isotope": "7Li", "quadrupole_coupling_size_MHz": 0.395, "highest_NQR_line_MHz": 0.199}, "N": {"Vzz_1e21_V_per_m2": 6.46, "asymmetry": 0.13, "Vzz_axis": "along a (towards a neighbouring H)", "isotope": "14N", "quadrupole_coupling_size_MHz": 3.19, "highest_NQR_line_MHz": 2.5}, "H": {"Vzz_1e21_V_per_m2": 3.69, "asymmetry": 0.08, "isotope": "2H", "quadrupole_coupling_size_MHz": 0.255, "highest_NQR_line_MHz": 0.196}}}, "ground_state": {"method": "r²SCAN", "program": "dft", "energy_above_hull_meV_per_atom": 26, "magnetic_order": "none"}, "notes_on_the_results": {"notes": ["Among the atoms of N, Vzz lies along 2 different directions.", "By Löwdin's projections, N's p orbital along the axis of Vzz holds 1.34 electrons, and the two across it 1.75 each on average. These counts move charge from anions to cations, so they compare only between sites with like neighbours, and to about 0.03 electron. In our tests such counts followed large changes of a gradient, but not always those of about 10%.", "The remaining notes are on the crystal's structure and ground state.", "The crystal lies 26 meV per atom above another structure of this formula, one from the Materials Project in space group Pnma too but with its atoms arranged differently."]}, "run_times": {"this_property": ["r²SCAN single point with electric field gradients (16 atoms, 300 k-points): 9 s on 4 vCPUs (Intel Xeon).", "r²SCAN single point (16 atoms, 300 k-points): 6 s on 4 vCPUs (AMD EPYC).", "Together these used 60 vCPU-seconds."]}}